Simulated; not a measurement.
{"title": "A matched pair for the selective deposition of ZrO₂: ZrCp(NMe₂)₃, with SiMe₃(NMe₂) as the inhibitor, on TiN(100) and on SiO₂", "precursor": "ZrCp(NMe₂)₃ [(cyclopentadienyl)tris(dimethylamido)zirconium]", "inhibitor": "SiMe₃(NMe₂) [(dimethylamino)trimethylsilane]", "co-reactant": "H₂O [water]", "series": ["Selective deposition: each precursor, after SiMe₃(NMe₂) [(dimethylamino)trimethylsilane], on two surfaces. The first is bare TiN(100), and the second is amorphous SiO₂ with 4.1 OH per nm²"], "method": "Plane-wave PAW DFT, on periodic slabs. Learned potentials quenched any glass and proposed the poses and paths, and r²SCAN+rVV10 refined the lowest, so it gives the structures, bond lengths and charges. The other functionals' energies are single points on those structures, with hybrids only where the slab has a gap. A lower pose or path may exist, and only a few sorts of first reaction were searched. On a layer those were up to three sorts at what is left of the surface, and one attack on the inhibitor.", "known_errors": "Such calculations failed our test of whether they predict a measured selectivity. A kinetic rule, which we fixed beforehand, turned their energies into a call of growth on one surface, on the other, or with no selectivity. It was right for 22 of 50 published cases (44%), where always saying “no selectivity” is right for 25. Of the 25 selective cases it got 6 and had 3 backwards, and it called 9 of the other 25 selective. Where all the functionals agreed it was right for 19 of 38. On 24 further cases it got 11, as does that same guess. This tests the slabs, the energies and that rule together, and says nothing of any one energy's accuracy. The simpler comparisons of rates that are given here weren't tested themselves, and neither they nor the methods' agreement should be read as a forecast of whether or where a film grows. Each surface is one small, ideal patch, which is taken to stay as it is. A rate is that of the most reactive site that was found, however scarce, so a face with few such sites can seem as reactive as one with many. Steps, grain boundaries, dirt, later reactions, the precursor's decomposition in the gas and the growth of nuclei are left out, so a ratio of first steps' rates isn't a film's selectivity. This method's transition states missed our check against measurements: r²SCAN+rVV10 put 18 of 19, mostly of small molecules on silicon and metals, lower against the gas than experiments do, and was off by 0.38 eV on average (76% of their mean size, or 3.7 decades in a rate at 250 °C), and rev-vdW-DF2 by 0.30 eV (59%). A second check judged r²SCAN+rVV10's mean errors by pass marks that we fixed beforehand. Its measurements are mostly of small molecules, and its desorptions mostly of weakly bound ones, near 200 K. The 55 free-energy barriers to desorption from metals were 22% off, mostly too high, which passes, but is no better than guessing one value for all (rev-vdW-DF2 was 30% off, mostly too low, and misses). Without Au and Ag r²SCAN+rVV10's error is 32%, which would miss. The 31 on bare oxides and graphite were 18% off, which passes (rev-vdW-DF2 was 29% off, and misses). The 20 prefactors of desorption were 1.5 decades off, mostly too high, which only just passes, but is no better than guessing one value for all. The 16 free-energy barriers to a first reaction on metals were 26% off, mostly too low, which misses (rev-vdW-DF2 was 26% off, mostly too low, and misses). The 14 free-energy barriers to a layer's decomposition on metals were 51% off, mostly too high, which misses, and is no better than guessing one value for all (rev-vdW-DF2 was 50% off, and misses). The worst was four times too high, in a perfect layer that left its fragments no free site, and 3 more layers gave no value. The 10 chances that a precursor reacts at a collision were 4.2 decades off, too high in 8, which misses, and is no better than guessing one value for all (rev-vdW-DF2 was 4.0 decades off, too high in 8, and misses). About half of those references are our estimates from the dose that saturates a face, whereas the calculation is for its best site. The 12 chances that H₂ or CH₄ reacts at a collision with a metal were 1.6 decades off, too high in 12, which passes (rev-vdW-DF2 was 1.0 decades off, too high in 10, and passes). The 43 full layers' densities were 27% off, which misses. On metals the outcome was right for 42 of 43 molecules that react on heating, and 18 of 27 that leave whole, which misses. Another 5 of its slowest cases hadn't ended. No rate was checked for a precursor of Mo, Ru or Hf, on a native oxide, or for any precursor on a layer. The SiO₂ slab isn't in its lowest form. The values here count from the slab as it was prepared, unless they say otherwise.", "definitions": "Energies are electronic ones, in eV, with no zero-point term. A binding energy, a top and a reaction energy count from the surface and the molecule apart, and are negative where they lie lower. A reaction's top is its highest saddle, or what stands in for one, and its products may lie higher still. Its barrier is that top above the whole molecule's bound state, as it's given. No barrier was searched between that state and the gas or a path's start, so the desorption barrier is taken as the binding's size. A reaction's values are those of the site where its path was followed, and its product may lie lower at another. A table of the fastest reaction's rates takes each method's own fastest at each temperature. But on a layer each reaction's way in from the gas was followed too, and gives the top where it's the harder step. A layer's loss counts from the intact layer, with any co-reactant apart. It's that of one of the better-held molecules, so a weaker one may go sooner, and the last ones later. A method that has no value for it is given r²SCAN+rVV10's in the fates. Those and the uptakes are a freshly dosed layer's, before any co-reactant. A star marks what is bound to the surface, and ·H a molecule or ligand that has taken up a hydrogen.", "rates": {"about": "Rates are by transition-state theory, from each named method's energies on r²SCAN+rVV10's structures, with a value for each temperature. The spread is the range of the methods' logarithms. rev-vdW-DF2 and optB88-vdW are close kin, so their agreement shows little. Gases are ideal, with their translation, rigid rotation, symmetry number and spin. Calculated vibrations are r²SCAN+rVV10's harmonic ones, of the whole molecule and of the surface's light atoms that it engages. A small imaginary one counts as real, and any under 50 cm⁻¹ is raised to that. Estimated vibrations come from a rule of ours, which turns a gas's rigid motions into soft vibrations and is fitted to calculated ones, so their prefactors are only typical ones. On 919 calculated states, most of them outside that fit, it misses the free energy's thermal part by 12% on average (about 13-fold in a rate at 280 °C), and by far more with bulky ligands, so it's shifted to match a like calculated state where there is one. For a bulky precursor that is bonded or reacting on an insulator's layer, that shift instead comes from fits of ours to how tightly its structure is held, made on about 4,000 calculated states. With each face left out in turn, they miss those states' thermal part by 5% on average (about threefold in a rate at 250 °C). They're less sure in the most crowded states, and at a top that is no saddle. Every site is taken to cover 0.2 nm², to match the calculated one, to ignore its neighbours and to trap each molecule that strikes it while it's empty. Desorption follows from that by detailed balance. “At once” marks a constant over kT/h, about 10¹³ s⁻¹, where this theory fails and no spread is given. A reaction's rate is how fast an unreacted site is converted for good, if that were its only reaction. A product can fall back until its by-product leaves, or until a further step uses it up, which is assumed to take a second. Only the time that a site spends unreacted is counted, so a rate can exceed that step's. A reaction with no barrier, whose product lies below the bound molecule, is taken straight from the gas, with no wait as that molecule, so its rate is an upper limit. A layer's group that leaves as a molecule counts as lost only once it's in the gas. An H atom that splits off an arriving molecule on a metal is assumed not to return. The rate includes the wait for a molecule, so it can't exceed the collisions, and methods that all reach that limit may still differ on the barrier. Tunnelling, other conformers and a weakly bound molecule's free gliding are left out, so the spread isn't the whole error. These are single steps on an ideal face, and not rates of growth.", "celsius": [150, 250, 350], "pressures_Pa": {"precursor": 10, "inhibitor": 100, "co-reactant": 100}}, "surfaces": {"TiN(100)": {"is": "bare TiN(100)", "work_function_eV": {"r²SCAN+rVV10": 2.79}}, "SiO₂": {"is": "amorphous SiO₂ with 4.1 OH per nm²", "note": "This is one patch of 1.5 nm² of one glass, whose sites differ from each other and from other patches'. It has strained small rings, and hollows about 5 Å deep.", "slab's_band_edges_from_the_vacuum_eV": {"r²SCAN+rVV10": {"highest_filled": -8.15, "lowest_empty": -1.93}, "HSE06-D3(BJ)": {"highest_filled": -9.09, "lowest_empty": -1.75}}}}, "precursor_on_the_clean_surfaces": {"TiN(100)": {"cell": "1.16 nm², 104 atoms before the gas, 3×3 k-points and 510 eV", "doubts": ["Some of these results are doubtful; see the notes after them."], "whole_molecule": {"held_by": "1 bond between its Zr and the face's N and 3 bonds between its N and the face's Ti", "shortest_distances_Å": {"its Zr to the face's N": 2.37, "its N to the face's Ti": 2.25}, "its_most_stretched_bond": "Zr–N, by 13%", "bader_charge_of_the_bound_molecule_e": -0.39, "binding_energy_eV": {"r²SCAN+rVV10": -2.45, "rev-vdW-DF2": -1.95, "optB88-vdW": -2.25, "spread": "0.50 eV (20%)"}, "vibrations": "calculated", "desorption": {"log10_prefactor_per_second_at_250_C": 23.4, "log10_rate_constant_per_second": {"r²SCAN+rVV10": [-4.3, 1.0, 4.6], "rev-vdW-DF2": [1.7, 5.8, 8.6], "optB88-vdW": [-2.0, 2.9, 6.2], "spread": [6.0, 4.8, 4.0]}}}, "fastest_reaction_by_r²SCAN+rVV10_at_250_C": {"equation": "ZrCp(NMe₂)₃ → Zr(C₅H₅)(NMe₂)₂* + NMe₂*", "doubts": ["Some of these results are doubtful; see the notes after them."], "sort": "scission of its Zr–NMe₂ bond", "lengths_at_its_top_Å": {"Zr–N, parting": 3.66}, "bader_charge_of_the_gas's_atoms_at_its_end_e": -0.5, "barrier_eV": {"r²SCAN+rVV10": 0.81, "rev-vdW-DF2": 0.81, "optB88-vdW": 0.82, "spread": "0.01 eV (1%)"}, "reaction_energy_eV": {"r²SCAN+rVV10": -2.86, "rev-vdW-DF2": -2.38, "optB88-vdW": -2.7, "spread": "0.48 eV (17%)"}, "vibrations": "calculated", "log10_prefactor_per_second_at_250_C": 12.4, "notes_on_the_results": {"doubts": ["One of its bonds parts where no saddle was located, so its saddle is that of another stage.", "On its path the molecule comes near its periodic image, so the values include that contact."]}}, "log10_rate_of_the_fastest_reaction_per_site_per_second": {"r²SCAN+rVV10": [3.0, 4.0, 3.8], "rev-vdW-DF2": [2.9, 3.0, 0.4], "optB88-vdW": [2.8, 4.0, 2.9], "spread": [0.2, 1.0, 3.4]}, "other_reactions": [{"equation": "ZrCp(NMe₂)₃ → Zr(NMe₂)₃* + C₅H₅*", "doubts": ["Some of these results are doubtful; see the notes after them."], "r²SCAN+rVV10": {"reaction_energy_eV": -2.18}, "notes_on_the_results": {"doubts": ["Its top is a constrained structure, and no saddle.", "At 250 °C its product mostly falls back.", "On its path the molecule comes near its periodic image, so the values include that contact."]}}, {"equation": "ZrCp(NMe₂)₃ → C₁₁H₂₂N₃Zr* + H*, by C–H scission, with the H going to the face's N", "doubts": ["Some of these results are doubtful; see the notes after them."], "r²SCAN+rVV10": {"reaction_energy_eV": -1.41}, "notes_on_the_results": {"doubts": ["At 250 °C its product mostly falls back.", "On its path the molecule comes near its periodic image, so the values include that contact.", "Its reaction energy is that of a lower form of the product, to which no way was calculated."]}}], "notes_on_the_results": {"doubts": ["The bound molecule comes within 2.9 Å of its periodic image, so its energy includes that contact."]}}, "SiO₂": {"cell": "1.45 nm², 101 atoms before the gas, 1×1 k-points and 540 eV", "whole_molecule": {"held_by": "2 hydrogen bonds between its N and the face's H", "shortest_distances_Å": {"its N to the face's H": 1.6}, "its_most_stretched_bond": "Zr–N, by 4%", "bader_charge_of_the_bound_molecule_e": 0.21, "binding_energy_eV": {"r²SCAN+rVV10": -1.37, "rev-vdW-DF2": -1.22, "optB88-vdW": -1.51, "HSE06-D3(BJ)": -1.38, "ωB97M-V": -1.31, "spread": "0.29 eV (21%)"}, "vibrations": "calculated", "desorption": {"log10_prefactor_per_second_at_250_C": 21.4, "log10_rate_constant_per_second": {"r²SCAN+rVV10": [5.9, 8.9, 10.9], "rev-vdW-DF2": [7.8, 10.4, 12.2], "optB88-vdW": [4.3, 7.6, 9.8], "HSE06-D3(BJ)": [5.8, 8.8, 10.8], "ωB97M-V": [6.8, 9.6, 11.5], "spread": [3.5, 2.8, 2.4]}}}, "fastest_reaction_by_r²SCAN+rVV10_at_250_C": {"equation": "O–H* + ZrCp(NMe₂)₃ → O–Zr(C₅H₅)(NMe₂)₂* + HNMe₂, with further changes of bonds", "doubts": ["Some of these results are doubtful; see the notes after them."], "sort": "exchange of its NMe₂ with the face's O–H", "reaction_energy_with_the_by_product_in_the_gas_eV": {"r²SCAN+rVV10": -2.15, "rev-vdW-DF2": -2.08, "optB88-vdW": -2.32, "HSE06-D3(BJ)": -2.28, "ωB97M-V": -2.2, "spread": "0.24 eV (11%)"}, "vibrations": "calculated", "notes_on_the_results": {"doubts": ["No barrier was found on the path to its product, so its rate is an upper limit.", "Bonds other than its own changed too, and the energies include that."]}}, "other_reactions": [{"equation": "O–H* + ZrCp(NMe₂)₃ → O–Zr(NMe₂)₃* + CpH", "doubts": ["Some of these results are doubtful; see the notes after them."], "r²SCAN+rVV10": {"reaction_energy_with_the_by_product_in_the_gas_eV": -0.65}, "notes_on_the_results": {"doubts": ["Another proposed path, which might be lower, came to nothing in DFT.", "A neighbouring proton served, and at the path's end its group hasn't got the reacting group's own in return.", "Its saddle is very loose, or another motion's."]}}]}}, "inhibitor_on_the_clean_surfaces": {"TiN(100)": {"cell": "1.16 nm², 104 atoms before the gas, 3×3 k-points and 510 eV", "whole_molecule": {"held_by": "1 bond between its N and the face's Ti", "shortest_distances_Å": {"its N to the face's Ti": 2.53}, "its_most_stretched_bond": "Si–N, by 3%", "bader_charge_of_the_bound_molecule_e": -0.07, "binding_energy_eV": {"r²SCAN+rVV10": -1.21, "rev-vdW-DF2": -0.98, "optB88-vdW": -1.16, "spread": "0.23 eV (19%)"}, "vibrations": "calculated", "desorption": {"log10_prefactor_per_second_at_250_C": 19.3, "log10_rate_constant_per_second": {"r²SCAN+rVV10": [6.1, 8.7, 10.4], "rev-vdW-DF2": [8.9, 10.9, 12.2], "optB88-vdW": [6.8, 9.2, 10.8], "spread": [2.8, 2.2]}}}, "fastest_reaction_by_r²SCAN+rVV10_at_250_C": {"equation": "SiMe₃(NMe₂) → C₅H₁₄NSi* + H*, by C–H scission, on the face's metal atoms", "doubts": ["Some of these results are doubtful; see the notes after them."], "sort": "scission of one of its C–H bonds on the face's metal atoms", "lengths_at_its_top_Å": {"C–H, parting": 1.67}, "bader_charge_of_the_gas's_atoms_at_its_end_e": -1.1, "barrier_eV": {"r²SCAN+rVV10": 1.55, "rev-vdW-DF2": 1.55, "optB88-vdW": 1.56, "spread": "0.01 eV (1%)"}, "top_eV": {"r²SCAN+rVV10": 0.33, "rev-vdW-DF2": 0.57, "optB88-vdW": 0.41, "spread": "0.24 eV (73%)"}, "vibrations": "calculated", "log10_prefactor_per_second_at_250_C": 12.3, "notes_on_the_results": {"doubts": ["By r²SCAN+rVV10 at 250 °C its H could return within a second, so its rate holds only if that H is carried off."]}}, "log10_rate_of_the_fastest_reaction_per_site_per_second": {"r²SCAN+rVV10": [-4.5, -4.0], "rev-vdW-DF2": [-7.8, -6.7, -5.9], "optB88-vdW": [-5.9, -4.6]}, "other_reactions": [{"equation": "SiMe₃(NMe₂) → C₅H₁₄NSi* + H*, by C–H scission, with the H going to the face's N", "notes_on_the_results": {"doubts": ["At 250 °C its product mostly falls back."]}}, {"equation": "SiMe₃(NMe₂) → SiMe₃* + NMe₂*", "r²SCAN+rVV10": {"top_eV": 0.04}, "notes_on_the_results": {"doubts": ["At 250 °C its product mostly falls back."]}}]}, "SiO₂": {"cell": "1.45 nm², 101 atoms before the gas, 1×1 k-points and 540 eV", "whole_molecule": {"held_by": "1 hydrogen bond between its N and the face's H", "shortest_distances_Å": {"its N to the face's H": 1.61}, "its_most_stretched_bond": "Si–N, by 3%", "binding_energy_eV": {"r²SCAN+rVV10": -1.08, "rev-vdW-DF2": -1.06, "optB88-vdW": -1.3, "HSE06-D3(BJ)": -1.18, "ωB97M-V": -1.06, "spread": "0.24 eV (22%)"}, "vibrations": "calculated", "desorption": {"log10_prefactor_per_second_at_250_C": 18.4, "log10_rate_constant_per_second": {"r²SCAN+rVV10": [6.5, 8.8, 10.3], "rev-vdW-DF2": [6.8, 9.0, 10.5], "optB88-vdW": [4.0, 6.7, 8.6], "HSE06-D3(BJ)": [5.4, 7.9, 9.6], "ωB97M-V": [6.9, 9.1, 10.6], "spread": [2.9, 2.4, 2.0]}}}, "fastest_reaction_by_r²SCAN+rVV10_at_250_C": {"equation": "O–H* + SiMe₃(NMe₂) → O–SiMe₃* + HNMe₂", "doubts": ["Some of these results are doubtful; see the notes after them."], "sort": "exchange of its NMe₂ with the face's O–H", "lengths_at_its_top_Å": {"O–H, parting": 2.16, "H–N, forming": 1.02, "Si–O, forming": 1.93}, "reaction_energy_with_the_by_product_in_the_gas_eV": {"r²SCAN+rVV10": -0.99, "rev-vdW-DF2": -0.92, "optB88-vdW": -1.02, "HSE06-D3(BJ)": -1.01, "ωB97M-V": -1.0, "spread": "0.10 eV (10%)"}, "vibrations": "calculated", "log10_prefactor_per_second_at_250_C": 12.1, "notes_on_the_results": {"doubts": ["An approximate top stands in for its transition state, so its rate is rough.", "Its top is a saddle that a separate search of ours found, and wasn't converged again here."]}}}}, "inhibitor_layers": {"TiN(100)": {"form": "a layer of SiC₅H₁₄N from SiMe₃(NMe₂), held by C–Ti and N–Ti bonds (SiMe₃(NMe₂) → SiC₅H₁₄N* + ½ H₂)", "doubts": ["Some of these results are doubtful; see the notes after them."], "molecules_in_the_cell": 4, "molecules_per_nm2": 2.2, "height_Å": 5.5, "bonds_to_the_face": {"C–Ti": {"for_each_molecule": 1.0, "mean_Å": 2.22}, "N–Ti": {"for_each_molecule": 1.0, "mean_Å": 2.41}}, "share_of_the_face_hidden_from_above": 0.92, "widest_opening_from_above_Å": 1.5, "widest_opening_with_one_missing_Å": 5.3, "energy_of_adding_the_first_eV": {"r²SCAN+rVV10": -0.99, "rev-vdW-DF2": -0.67, "optB88-vdW": -0.88, "spread": "0.32 eV (32%)"}, "notes_on_the_results": {"doubts": ["By r²SCAN+rVV10 this form wouldn't be taken up in 100 s at 100 Pa and then stay for a second, between 100 and 300 °C, so the layer may not form.", "The program warned of the cell with 1 molecule (density in vacuum).", "The program warned of the cell with 2 molecules (density in vacuum).", "The program warned of the cell with 3 molecules (density in vacuum).", "The program warned of the cell with 4 molecules (density in vacuum).", "The program warned of the cell with 5 molecules (density in vacuum).", "The program warned of the layer with a hole (density in vacuum)."]}}, "SiO₂": {"form": "a layer of SiC₃H₉ from SiMe₃(NMe₂), held by Si–O bonds, in place of some of the face's H (SiMe₃(NMe₂) + H* → SiC₃H₉* + C₂H₇N)", "molecules_in_the_cell": 4, "molecules_per_nm2": 2.8, "height_Å": 3.1, "bonds_to_the_face": {"Si–O": {"for_each_molecule": 1.0, "mean_Å": 1.67}}, "share_of_the_face_hidden_from_above": 0.79, "widest_opening_from_above_Å": 3.2, "widest_opening_with_one_missing_Å": 5.1, "face's_protons_left_in_the_cell": {"O–H": 2}, "energy_of_adding_the_first_eV": {"r²SCAN+rVV10": -1.06, "rev-vdW-DF2": -0.97, "optB88-vdW": -1.11, "HSE06-D3(BJ)": -1.12, "ωB97M-V": -1.06, "spread": "0.15 eV (14%)"}, "loss_by_heat": {"equation": "C₃H₉OSi* + H* → C₃H₁₀OSi", "doubts": ["Some of these results are doubtful; see the notes after them."], "reaction_energy_with_the_by_product_in_the_gas_eV": {"r²SCAN+rVV10": 2.16, "rev-vdW-DF2": 1.95, "optB88-vdW": 2.21, "HSE06-D3(BJ)": 2.31, "ωB97M-V": 2.17, "spread": "0.36 eV (17%)"}, "vibrations": "calculated and estimated", "log10_rate_per_molecule_per_second": {"r²SCAN+rVV10": [-5.6, 1.1], "rev-vdW-DF2": [-3.7, -0.4, 1.9], "optB88-vdW": [-6.0, -1.5, 1.2], "HSE06-D3(BJ)": [-7.2, -2.5, 0.2], "ωB97M-V": [-5.7, -1.7, 0.8]}, "notes_on_the_results": {"doubts": ["Its top has no imaginary vibration among the atoms that were moved, so it's very flat, or needs more of the face to move.", "A path with a saddle 0.28 eV lower was passed over, for its poorer product or its other stages.", "The step C₃H₉OSi* + H* → C₃H₁₀OSi uses up a cell's 2 remaining acidic H, so by itself it can take at most 2 of its 4 molecules, and only thins the layer.", "The layer is crowded, in that its weakest molecule gains 0.4 eV less than a lone one in r²SCAN+rVV10. Any one molecule's loss can relieve that, so a fast loss may only thin the layer."]}}, "loss_by_H₂O": {"equation": "C₃H₉Si* + H₂O → C₃H₁₀OSi + H*", "doubts": ["Some of these results are doubtful; see the notes after them."], "reaction_energy_with_the_by_product_in_the_gas_eV": {"rev-vdW-DF2": 0.29, "optB88-vdW": 0.51, "ωB97M-V": 0.45}, "vibrations": "calculated", "log10_rate_per_molecule_per_second": {"rev-vdW-DF2": [-12.5, -9.8], "HSE06-D3(BJ)": [-14.0, -11.0, -9.0], "ωB97M-V": [-13.4, -10.5, -8.6]}, "notes_on_the_results": {"doubts": ["The layer is crowded, in that its weakest molecule gains 0.4 eV less than a lone one in r²SCAN+rVV10. Any one molecule's loss can relieve that, so a fast loss may only thin the layer."]}}}}, "precursor_on_a_full_layer": {"TiN(100)": "It wasn't calculated, since this layer isn't shown to stay at any of these temperatures, by any of the methods."}, "precursor_on_a_layer_with_one_molecule_missing": {"TiN(100)": "It wasn't calculated, since this layer isn't shown to stay at any of these temperatures, by any of the methods.", "SiO₂": {"note": "These take the layer as given, though r²SCAN+rVV10 doesn't show it to stay at 350 °C.", "cell": "1.45 nm², with 137 atoms in the slab and its layer, 1×1 k-points and a cutoff of 540 eV", "not_searched": ["The clean face's reaction O–H* + ZrCp(NMe₂)₃ → O–Zr(NMe₂)₃* + CpH wasn't searched here."], "whole_molecule": {"held_by": "no bond or hydrogen bond, going by distances", "shortest_distances_Å": {"its H to the face's O": 2.23}, "height_of_its_Zr_above_the_undisturbed_layer's_highest_heavy_atom_Å": 2.0, "bader_charge_of_the_bound_molecule_e": 0.01, "binding_energy_eV": {"r²SCAN+rVV10": -0.74, "rev-vdW-DF2": -0.7, "optB88-vdW": -1.04, "HSE06-D3(BJ)": -0.85, "ωB97M-V": -0.83, "spread": "0.34 eV (46%)"}, "vibrations": "estimated", "desorption": {"log10_prefactor_per_second_at_250_C": 19.0, "log10_rate_constant_per_second": {"r²SCAN+rVV10": [11.5, 13.0, "at once"], "rev-vdW-DF2": [12.0, "at once", "at once"], "optB88-vdW": [8.0, 10.1, 11.5], "HSE06-D3(BJ)": [10.2, 11.9, 13.0], "ωB97M-V": [10.4, 12.1, "at once"], "spread": [4.0, null, null]}}}}}, "run_times": {"about": "Measured hours of all the calculations that this pair draws on, most of which other records share. A card is a GPU.", "programs": ["dft", "dft", "PET-MAD-S 1.6.0", "dft-python", "simple-dftd3 1.7"], "r²SCAN+rVV10": {"core_hours": 1831.85}, "rev-vdW-DF2": {"core_hours": 91.74}, "optB88-vdW": {"core_hours": 114.71}, "HSE06-D3(BJ)": {"core_hours": 36.7, "card_hours": 0.13}, "ωB97M-V": {"core_hours": 236.14, "card_hours": 0.24}, "searches, and other runs": {"core_hours": 658.98, "card_hours": 0.26}}}